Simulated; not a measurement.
{"film": "amorphous In–Zn oxide (In:Zn = 2:1)", "defect": "one added H", "method": "Plane-wave PAW DFT in VASP 6.6.1, with the potentials In_d, Ga_d_GW, Zn, O and H, at 450 eV, in a periodic amorphous cell of about 72 metal atoms, made self-consistent at the one k-point (¼, ¼, ¼). Each run begins with a rough one in PBEsol, which in a charged cell gives a BRMIX warning, as it starts from neutral atoms. Every run is a single point at a structure that r²SCAN relaxed in our DFT code, in a cell that a learned potential had quenched. A defect's structure is a minimum from a search about one site. It needn't be the lowest there, nor its charge the stable one. The cell has one defect for about 100 O, and a uniform background cancels any charge. Its O are matched to the perfect film's by the least movement, which also names any vacant site, and a distance from the defect is from the nearest of that site and its H. r²SCAN and LAK are meta-GGAs, and HSE06 is a screened hybrid. A quadrupole coupling, as NMR sees it, is C_Q = eQV_zz/h, where V_zz is the largest principal value in size of the electric field gradient at the nucleus, with the atoms at rest and no spin. η is that tensor's asymmetry, from 0 to 1, and near 1 the sign of C_Q means little. Q is 2.85783 for ²H, −25.58 for ¹⁷O, 772 for ¹¹⁵In, 107 for ⁷¹Ga and 122 for ⁶⁷Zn, in mb (Pyykkö, Mol. Phys. 116, 1328, 2018), the last good to 8%. The cores are frozen, so their polarisation is left out. The atoms described are any H, any hydroxyl's O, the nearest metal to any H on metal and, where electrons are trapped, the nearby metal or pair of metals whose spheres gain most s electrons in r²SCAN. Beside an H, those must also match the metals that hold the electrons in our DFT code. If that leaves no O or no metal, the most changed one is added, which is that within 4 Å whose 1s level the defect moves most, up or down. In, Ga and Zn count as bonded to O within 2.65, 2.35 and 2.5 Å, and to H within 2.45, 2.2 and 2.25, and H to O within 1.3.", "film's_making": "The film is modelled by 8 cubic, periodic and stoichiometric cells of 168 atoms, with no surface and no hydrogen of their own. A learned potential cooled each from a melt, at 30 K/ps from 1,900 to 700 K, at no pressure. Most compositions were cooled more slowly, but those like this one then tend to crystallise. r²SCAN relaxed the cells to zero pressure, though a cube keeps a shear stress of about 1 GPa, and aged them: it put a vacancy (neutral, and +2) or a proton at each O, or a hydride beside each metal atom, relaxed, undid that and relaxed again, and kept any form that was over 0.04 eV lower with no O–O or metal–metal bond. A wider search can still find lower ones. A sputtered or ALD film isn't made so, and its structure may differ.", "known_errors": "Against PySCF's r²SCAN with all electrons in 11 small molecules, the gradients at In, Ga and Zn were on average 10 to 12% too small with the usual potentials, and 2 to 4% with semicore ones, which free the next s and p shells. With either they were about 4% too small at O, and 3% too large at H. In four cells of amorphous InGaZnO₄, semicore potentials raised In's by 10%, Ga's by 9% and Zn's by 4%. No value here is corrected for that. In five defects' cells with the usual potentials, a cutoff of 600 eV or four k-points moved an element's in r²SCAN by under 1% on average. No larger cell was tried, and no second code has repeated a film.", "lab_check": "Against seven measured couplings of Zn, Ga and O in crystalline oxides and hydroxides, r²SCAN's median miss was 20%, which misses our bar of 15%, LAK's 20% and HSE06's 18%. r²SCAN's were 20 to 26% too small at three Ga, 43% at the one Zn, and up to 17% too large at three O. With semicore potentials, which we tried afterwards, its median miss was 18%. We found none at In or H, or in a film.", "series": "Quadrupole couplings: added H atoms in amorphous In–Zn oxide (In:Zn = 2:1)", "cell": {"name": "cell 1, site 102", "atoms_with_no_defect": "In48 Zn24 O96", "side_Å": 13.05, "film's_density_g/cm³": 6.48}, "charge": "+1", "hydrogen_is": "a hydroxyl", "atoms_within_4_Å_of_the_defect_or_described_below,_by_their_numbers_in_this_cell,_xyz_in_Å": "H 168: 0.00 0.00 0.00; O 156: -0.47 -0.59 0.67; O 110: 0.63 0.86 -1.10; Zn 58: -2.23 -0.48 -0.28; In 6: 2.52 0.19 -0.41; In 26: -1.38 0.53 2.30; O 149: -1.51 2.10 0.92; In 23: 0.25 2.74 -0.19; In 35: 0.78 -2.36 1.30; O 164: 2.02 2.02 0.86; In 19: -0.51 1.05 -2.81; O 88: -2.43 0.32 -1.98; O 102: 0.68 -3.07 -0.65; O 73: 2.79 -1.31 0.91; O 79: 1.00 -1.16 3.03; O 137: 2.44 -1.13 -2.23; O 105: -0.42 -1.14 -3.31; O 111: -3.24 -0.36 1.38; O 128: -2.64 -2.37 -0.77; O 104: -1.31 -3.24 1.61; In 22: 0.90 -2.71 -2.66; O 98: 0.07 1.54 3.59; O 92: -0.38 3.21 -2.28", "nuclei": [{"nucleus": "²H of atom 168", "is": "a hydroxyl's H", "neighbours_(and_how_many_O_each_metal_has)": "nearest O at 1.011 and 1.54 Å; its O has Zn at 2.00 Å (4 O), In at 2.18 Å (6 O), In at 2.26 Å (6 O)", "C_Q_MHz": {"r²SCAN": 0.166, "LAK": 0.162, "HSE06": 0.166}, "η": {"r²SCAN": 0.09, "LAK": 0.09, "HSE06": 0.09}}, {"nucleus": "¹⁷O of atom 156", "is": "a hydroxyl's O", "neighbours_(and_how_many_O_each_metal_has)": "Zn at 2.00 Å (4 O), In at 2.18 Å (6 O), In at 2.26 Å (6 O); H at 1.011 Å", "from_the_defect_Å": 1.01, "in_the_perfect_film": "Zn at 1.94 Å (4 O), In at 2.15 Å (6 O), In at 2.19 Å (6 O), In at 2.42 Å (6 O)", "moved_from_there_Å": 0.42, "in_the_perfect_film_in_r²SCAN": {"C_Q_MHz": -2.92, "η": 0.66}, "C_Q_MHz": {"r²SCAN": -3.51, "LAK": -3.82, "HSE06": -3.54}, "η": {"r²SCAN": 0.62, "LAK": 0.51, "HSE06": 0.66}}, {"nucleus": "¹¹⁵In of atom 6", "is": "the most changed metal within 4 Å", "neighbours": "O at 2.01, 2.06, 2.12, 2.25 and 2.29 Å; nearest metal Zn at 3.02 Å", "from_the_defect_Å": 2.56, "in_the_perfect_film": "O at 2.05, 2.07, 2.21, 2.24, 2.29 and 2.42 Å; nearest metal Zn at 3.08 Å", "moved_from_there_Å": 0.44, "in_the_perfect_film_in_r²SCAN": {"C_Q_MHz": -327, "η": 0.12}, "C_Q_MHz": {"r²SCAN": -288, "LAK": -285, "HSE06": -306}, "η": {"r²SCAN": 0.32, "LAK": 0.32, "HSE06": 0.32}}], "other_atoms_within_4_Å": {"columns": "the atom (and its neighbours), its distance from the defect in Å, C_Q in MHz in the perfect film in r²SCAN, the same here in r²SCAN, LAK and HSE06, and η here in r²SCAN", "rows": ["O 110 (In3) 1.54 3.75 -2.85 -2.60 3.10 0.97", "Zn 58 (4 O) 2.29 -19.2 -20.1 -20.5 -21.3 0.06", "In 26 (6 O) 2.74 201 -211 -211 -222 0.94", "O 149 (In3) 2.75 4.06 3.39 3.07 3.65 0.57", "In 23 (6 O) 2.75 -193 -208 -208 -218 0.11", "In 35 (6 O) 2.80 192 201 200 210 0.89", "O 164 (In3Zn) 2.99 -1.42 1.62 1.51 1.77 0.78", "In 19 (6 O) 3.04 -247 -181 -180 -190 0.22", "O 88 (In2Zn2) 3.15 1.44 1.46 1.31 1.56 0.79", "O 102 (In3) 3.21 -4.24 -4.56 -4.19 -4.83 0.96", "O 73 (In3) 3.22 -4.19 -4.19 -3.91 -4.44 0.64", "O 79 (In3) 3.40 4.59 4.82 4.39 5.12 0.61", "O 137 (In3Zn) 3.49 -2.33 -2.75 -2.64 -2.89 0.70", "O 105 (In4) 3.53 -1.96 -1.91 -1.77 -2.10 0.83", "O 111 (In3Zn) 3.54 -3.55 -3.45 -3.24 -3.62 0.34", "O 128 (In3Zn) 3.63 3.01 3.82 3.55 4.05 0.55", "O 104 (In3Zn2) 3.85 1.96 2.08 1.97 2.25 0.74", "In 22 (5 O) 3.90 -224 -261 -259 -278 0.14", "O 98 (In4) 3.90 2.88 -3.06 -2.88 -3.23 0.80", "O 92 (In4) 3.95 3.04 2.83 2.63 3.04 0.09"]}, "run_times": ["r²SCAN ground state, with core levels and field gradients, in VASP, 2 runs (168 to 169 atoms): 566 to 677 s each on 16 vCPUs (AMD EPYC, Intel Xeon).", "LAK ground state, with core levels and field gradients, in VASP (169 atoms): 821 s on 16 vCPUs (AMD EPYC).", "HSE06 ground state, with core levels and field gradients, in VASP (169 atoms): 1,562 s on 16 vCPUs (Intel Xeon)."]}